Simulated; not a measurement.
{"formula": "SrTa2O3(PO4)2", "space_group": "R-3m", "property": "infrared spectrum", "method": {"name": "r²SCAN, from the harmonic vibrations at Γ and the Born charges", "program": "dft", "known_error": "In our tests of r²SCAN on 200 measured infrared and Raman lines of 41 crystals, half of the frequencies were within 1.6% and nine in ten within 7%, soft ones worst, but no intensity was compared with a measurement."}, "notes": ["By symmetry, the optical modes are 5A1g + 6Eg, seen in Raman spectra alone; 7A2u + 9Eu, seen in infrared spectra alone; and 2A1u + A2g, seen in neither.", "Only a few kinds of bond are examined in naming a mode's motion, so it may also stretch others.", "The lines are at their harmonic, transverse frequencies, and a negative one is imaginary. Stability away from Γ wasn't calculated. Intensities are areas, averaged over directions and for a mole of the formula as it's written. A relative one has the largest as 100, and is null where symmetry forbids the line. Brackets give the direction of the field that is absorbed. Only the main shares of the kinetic energy are given.", "The values leave out spin–orbit coupling.", "The remaining notes are on the crystal's structure and ground state.", "In a wide-gap oxide of Ti, V, Nb, Ta, Mo or W, the gap in r²SCAN is typically 0 to 15% below the measured edge of absorption, by our tests."], "caution": "Some of these results are doubtful; see the notes after them.", "structure": {"cell": {"a": 5.268, "c": 27.808}, "sites": [["Sr", "3a", 0, 0, 0], ["Ta", "6c", 0, 0, 0.1272], ["P", "6c", 0, 0, 0.3937], ["O", "6c", 0, 0, 0.3398], ["O", "9d", 0.5, 0, 0.5], ["O", "18h", 0.1594, 0.8406, 0.5866]], "relaxed_in": "r²SCAN", "starting_structure": "a calculated one, made by putting other elements into a structure from the Materials Project or the Crystallography Open Database and relaxing it with the learned potential PET-OMat"}, "values": {"infrared_active_lines": 16, "strongest_line_cm-1": null, "as_calculated_for_the_unstable_structure": {"strongest_line_cm-1": 669, "its_intensity_km_per_mol": 7651, "total_intensity_km_per_mol": 24041, "highest_polar_longitudinal_frequency_cm-1": 1222, "lines": [{"frequency_cm-1": -113, "symmetry": "A1u", "relative_intensity": null, "raman_active": false, "kinetic_energy": "O 100%"}, {"frequency_cm-1": -84, "symmetry": "Eu (⊥ c)", "relative_intensity": 3, "raman_active": false, "kinetic_energy": "O 70%, Sr 28%"}, {"frequency_cm-1": 63, "symmetry": "Eu (⊥ c)", "relative_intensity": 0, "raman_active": false, "kinetic_energy": "Sr 56%, O 33%"}, {"frequency_cm-1": 136, "symmetry": "Eg", "relative_intensity": null, "raman_active": true, "kinetic_energy": "O 75%"}, {"frequency_cm-1": 137, "symmetry": "A2g", "relative_intensity": null, "raman_active": false, "kinetic_energy": "O 100%", "motion": "turns PO₄ groups"}, {"frequency_cm-1": 151, "symmetry": "A2u (∥ c)", "relative_intensity": 6, "raman_active": false, "kinetic_energy": "Sr 78%, O 16%"}, {"frequency_cm-1": 151, "symmetry": "Eu (⊥ c)", "relative_intensity": 25, "raman_active": false, "kinetic_energy": "O 67%, Ta 24%"}, {"frequency_cm-1": 155, "symmetry": "A1u", "relative_intensity": null, "raman_active": false, "kinetic_energy": "O 100%", "motion": "turns PO₄ groups"}, {"frequency_cm-1": 192, "symmetry": "Eu (⊥ c)", "relative_intensity": 24, "raman_active": false, "kinetic_energy": "O 85%"}, {"frequency_cm-1": 205, "symmetry": "A1g", "relative_intensity": null, "raman_active": true, "kinetic_energy": "O 39%, Ta 38%, P 23%", "motion": "shifts PO₄ groups"}, {"frequency_cm-1": 211, "symmetry": "Eg", "relative_intensity": null, "raman_active": true, "kinetic_energy": "O 81%", "motion": "turns PO₄ groups"}, {"frequency_cm-1": 247, "symmetry": "A2u (∥ c)", "relative_intensity": 8, "raman_active": false, "kinetic_energy": "Ta 41%, O 37%"}, {"frequency_cm-1": 261, "symmetry": "Eg", "relative_intensity": null, "raman_active": true, "kinetic_energy": "Ta 76%, O 22%"}, {"frequency_cm-1": 314, "symmetry": "Eu (⊥ c)", "relative_intensity": 8, "raman_active": false, "kinetic_energy": "O 98%"}, {"frequency_cm-1": 334, "symmetry": "A1g", "relative_intensity": null, "raman_active": true, "kinetic_energy": "Ta 61%, O 21%, P 19%"}, {"frequency_cm-1": 395, "symmetry": "A2u (∥ c)", "relative_intensity": 4, "raman_active": false, "kinetic_energy": "O 89%"}, {"frequency_cm-1": 403, "symmetry": "Eg", "relative_intensity": null, "raman_active": true, "kinetic_energy": "O 100%", "motion": "bends PO₄ groups"}, {"frequency_cm-1": 420, "symmetry": "Eu (⊥ c)", "relative_intensity": 0, "raman_active": false, "kinetic_energy": "O 100%", "motion": "bends PO₄ groups"}, {"frequency_cm-1": 530, "symmetry": "A2u (∥ c)", "relative_intensity": 5, "raman_active": false, "kinetic_energy": "O 77%, P 23%", "motion": "bends PO₄ groups"}, {"frequency_cm-1": 558, "symmetry": "A1g", "relative_intensity": null, "raman_active": true, "kinetic_energy": "O 85%", "motion": "bends PO₄ groups"}, {"frequency_cm-1": 587, "symmetry": "Eu (⊥ c)", "relative_intensity": 0, "raman_active": false, "kinetic_energy": "O 58%, P 41%", "motion": "bends PO₄ groups"}, {"frequency_cm-1": 591, "symmetry": "Eg", "relative_intensity": null, "raman_active": true, "kinetic_energy": "O 58%, P 41%", "motion": "bends PO₄ groups"}, {"frequency_cm-1": 669, "symmetry": "Eu (⊥ c)", "relative_intensity": 100, "raman_active": false, "kinetic_energy": "O 98%", "motion": "stretches Ta–O"}, {"frequency_cm-1": 930, "symmetry": "Eu (⊥ c)", "relative_intensity": 78, "raman_active": false, "kinetic_energy": "O 65%, P 35%", "motion": "stretches P–O antisymmetrically"}, {"frequency_cm-1": 934, "symmetry": "Eg", "relative_intensity": null, "raman_active": true, "kinetic_energy": "O 64%, P 36%", "motion": "stretches P–O antisymmetrically"}, {"frequency_cm-1": 974, "symmetry": "A2u (∥ c)", "relative_intensity": 34, "raman_active": false, "kinetic_energy": "O 94%", "motion": "stretches P–O"}, {"frequency_cm-1": 1043, "symmetry": "A1g", "relative_intensity": null, "raman_active": true, "kinetic_energy": "O 99%", "motion": "stretches P–O symmetrically"}, {"frequency_cm-1": 1088, "symmetry": "A2u (∥ c)", "relative_intensity": 9, "raman_active": false, "kinetic_energy": "O 93%", "motion": "stretches P–O"}, {"frequency_cm-1": 1182, "symmetry": "A2u (∥ c)", "relative_intensity": 8, "raman_active": false, "kinetic_energy": "O 69%, P 30%", "motion": "stretches P–O antisymmetrically"}, {"frequency_cm-1": 1203, "symmetry": "A1g", "relative_intensity": null, "raman_active": true, "kinetic_energy": "O 57%, P 43%", "motion": "stretches P–O antisymmetrically"}]}}, "ground_state": {"method": "r²SCAN", "program": "dft", "energy_above_hull_meV_per_atom": 32, "magnetic_order": "none"}, "notes_on_the_results": {"notes": ["No line or strength counts as a value, since the structure is unstable.", "The Born charges, as means over directions and each element's atoms, are 2.66 for Sr, 7.55 for Ta, 4.28 for P and −2.39 for O. A line's dipole needn't follow from the mean Born charges, since their principal values run from −6.81 to −0.92 for O.", "An imaginary frequency means that in r²SCAN the crystal would distort along that vibration. Moving the atoms along the vibration at 113i cm⁻¹ would lower the space group to R32."]}, "run_times": {"this_property": ["r²SCAN DFPT Γ-point phonons, permittivity and Born charges with their ground state (16 atoms, 49 k-points, further k-points of its own for the field's response): 25 s on 16 vCPUs (AMD EPYC)."]}}